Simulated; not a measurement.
{"material": "P4/mmm FePt(101) on P6₃/mmc Hf(0001)", "family": "joints between two conductors", "design": {"substrate": "Hf", "film": "FePt", "fit": 1}, "method": "One abrupt interface between two stoichiometric slabs in vacuum, at 0 K, with the film strained to the substrate. Each crystal was relaxed beforehand in r²SCAN+rVV10 in VASP. The learned potential PET-MAD ranked its faces and endings, and with D3 chose the arrangement, and but for a ferromagnet set the film's thinning and inner displacements and each slab's far face, which DFT holds as they are. r²SCAN+rVV10 in our DFT code (PAW, 480 eV, dipole correction) relaxed up to 6 Å on each side of the interface, and the same atoms of each slab alone, for up to three pairs of endings. The values are those of the pair with the highest work of separation less what its two cuts cost in the potential.", "check_against_measurements": {"summary": "The works were compared with published values for 30 pairs. The 6 pairs of solid elements, whose values rest on estimated surface energies, were 0.27 J/m² off (root mean square), but the 24 of a metal on a carbide, nitride or boride, mostly measured as liquid drops and then raised by 28% (the median by which the solid metals' calculated surface energies exceed their liquids' measured surface tensions), were 1.3 J/m² too high on average, and their differences hardly beat predicting none (1.15 against 1.26 J/m²). The work functions of 41 faces, nearly all of elements, were 0.31 eV off, and 0.11 eV too low on average. Works between other compounds, and the distance, are unchecked. About a fifth of the library was added after this comparison: most of its magnets, ordered alloys and semimetals, every crystal of over 24 atoms, and those with Pr, Nd or a noble gas.", "properties": {"work of separation": {"bar": "missed, with an error in a change of 1.18 J/m², against a bar of 0.45 and 1.44 for predicting no change", "least_change_taken_as_resolved": "1.45 J/m²"}, "contact potential": {"bar": "missed, with an error in a change of 0.41 eV, against a bar of 0.30 and 0.82 for predicting no change", "least_change_taken_as_resolved": "0.45 eV"}}}, "warnings": ["Nothing tests whether the two crystals would react, or whether this interface could be grown. Other faces, endings or oxygen contents can give very different values."], "substrate": {"formula": "Hf", "space_group": "P6_3/mmc", "lattice_lengths_A": [3.183, 3.183, 5.022], "face": "(0001)", "cells_in_the_ending": 1, "outer_planes_before_relaxing": "Hf, Hf at 2.5 Å", "bare_work_function_eV": 4.63}, "film": {"formula": "FePt", "space_group": "P4/mmm", "lattice_lengths_A": [2.727, 2.727, 3.709], "face": "(101)", "cells_in_the_ending": 1, "outer_planes_before_relaxing": "FePt, FePt at 2.2 Å", "bare_work_function_eV": 4.9}, "fit": "2 cells of FePt(101) on 3 of Hf(0001), with [11-1] along [1-100], in 26.3 Å² and 39 atoms; the film is strained by +3.7% and +1.1% in the plane and −2.6% along its normal", "values": {"work_of_separation_J_per_m2": 4.79, "shortest_distance_across_A": 2.62, "contact_potential_eV": 0.27}, "standard_errors": {}, "definitions": {"work_of_separation_J_per_m2": "The energy to part the interface into two relaxed slabs, with the film still strained.", "shortest_distance_across_A": "The shortest distance between an atom of the substrate and one of the film.", "contact_potential_eV": "The film's work function less the substrate's, on the bare faces that join."}, "search": ["the learned potential PET-MAD, with D3's dispersion, relaxed 32 placings, and has a work of separation of 5.08 J/m² for this one", "Hf ends, before relaxing and in one cell of its face, in Hf, Hf at 2.5 Å", "FePt ends, before relaxing and in one cell of its face, in FePt, FePt at 2.2 Å", "the potential has no spin, and was given Cr in place of Fe", "in the search, ferromagnetic FePt kept its bulk's structure throughout"], "other_endings": [], "bonding": "shortest distance across 2.62 Å (Pt–Hf, the film's atom first); contacts within 1.17 times their covalent radii and 0.7 Å of both atoms' shortest: Pt–Hf 22.8 per nm² at 2.62–3.15 Å, Fe–Hf 11.4 per nm² at 2.63–3.32 Å", "structure": {"cell_A": [[0.0, 5.513, 0.0], [-4.774, -2.756, 0.0], [0.0, 0.0, 38.4]], "symbols": "Hf Hf Hf Hf Hf Hf Hf Hf Hf Hf Hf Hf Hf Hf Hf Fe Pt Fe Pt Fe Pt Fe Pt Fe Pt Fe Pt Fe Pt Fe Pt Fe Pt Fe Pt Fe Pt Fe Pt", "substrate_atoms": 15, "positions_from_the_learned_potential_A": [[-1.59, 0.92, 7.69], [-3.18, 1.84, 10.11], [-1.59, 0.92, 12.68], [-3.19, 1.84, 15.19], [-1.6, 0.95, 17.67], [-3.19, -1.84, 7.69], [-0.0, 1.84, 10.11], [-3.18, -1.84, 12.68], [-0.0, 1.84, 15.21], [-3.18, 3.66, 17.69], [-0.0, 3.67, 7.69], [-1.59, 4.59, 10.11], [-4.77, 0.92, 12.68], [-1.59, 4.59, 15.19], [-0.05, 3.64, 17.71], [-3.61, 2.57, 30.71], [-1.22, 3.94, 30.71], [-2.77, -1.5, 28.57], [-2.77, 1.26, 28.57], [-1.93, -0.05, 26.43], [-1.93, 2.71, 26.43], [-3.48, 2.78, 24.29], [-1.1, 4.16, 24.29], [-2.65, -1.28, 22.15], [-2.65, 1.48, 22.15], [-4.2, 1.55, 20.01], [-1.81, 2.93, 20.01], [-1.22, 1.19, 30.71], [-3.61, -0.19, 30.71], [-0.38, 2.64, 28.57], [-0.38, -0.12, 28.57], [-4.32, 1.33, 26.43], [-4.32, -1.42, 26.43], [-1.1, 1.4, 24.29], [-3.48, 0.03, 24.29], [-0.26, 2.86, 22.15], [-0.26, 0.1, 22.15], [-1.81, 0.17, 20.01], [-4.2, -1.21, 20.01]], "relaxed_positions_A": [[-1.59, 0.92, 7.69], [-3.18, 1.84, 10.11], [-1.59, 0.92, 12.68], [-3.18, 1.81, 15.2], [-1.57, 0.95, 17.69], [-3.19, -1.84, 7.69], [-0.0, 1.84, 10.11], [-3.18, -1.84, 12.68], [-0.03, 1.85, 15.18], [-3.18, 3.65, 17.63], [-0.0, 3.67, 7.69], [-1.59, 4.59, 10.11], [-4.77, 0.92, 12.68], [-1.58, 4.61, 15.2], [-0.02, 3.63, 17.66], [-3.56, 2.72, 30.75], [-1.17, 4.09, 30.75], [-2.72, -1.35, 28.61], [-2.72, 1.41, 28.61], [-1.89, 0.11, 26.47], [-1.89, 2.86, 26.47], [-3.44, 2.93, 24.32], [-1.05, 4.31, 24.32], [-2.64, -1.19, 22.16], [-2.59, 1.62, 22.19], [-4.14, 1.64, 20.09], [-1.8, 2.93, 19.86], [-1.17, 1.34, 30.75], [-3.56, -0.04, 30.75], [-0.34, 2.79, 28.61], [-0.34, 0.03, 28.61], [-4.27, 1.48, 26.47], [-4.27, -1.27, 26.47], [-1.03, 1.57, 24.3], [-3.44, 0.17, 24.32], [-0.23, 3.0, 22.15], [-0.21, 0.25, 22.18], [-1.86, 0.05, 20.15], [-4.22, -1.1, 19.91]], "largest_force_eV_per_A": 0.065}, "run_times": ["structure search with the learned potential PET-MAD and D3 (39 atoms): 67 s on 16 vCPUs (AMD EPYC).", "r²SCAN+rVV10 relaxation of a slab in our DFT code, 3 runs (15 to 39 atoms): 29 to 1,810 s each on 16 vCPUs (AMD EPYC).", "r²SCAN+rVV10 single point of a slab in our DFT code, 3 runs (15 to 39 atoms): 45 to 1,023 s each on 16 vCPUs (AMD EPYC, Intel Xeon)."]}